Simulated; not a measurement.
{"formula": "HfO2", "space_group": "P2_1/c", "property": "point defect", "of": {"defect": "Ce on Hf's site"}, "method": {"name": "r²SCAN supercell at one k-point, searched from several starting structures in PBEsol, relaxed in VASP, given its energies by single points in our DFT code, corrected for its size, and set against HSE06's band edges, with VASP's changes of energy in a larger supercell of 144 atoms", "program": "VASP 6.6.1 for the supercells' structures, with our DFT code for their energies, our DFT code for the band edges and the permittivity, and pydefect 0.10.1 for the correction", "known_error": "Levels of a 4f shell weren't checked against measurement, but in r²SCAN Eu's lay 1.1 and 2.9 eV nearer the valence band, in two crystals, than an empirical model of spectra puts them; formation energies were 0.5 eV off for Schottky and Frenkel pairs, nearly all in halides, and a like calculation of neutral oxygen vacancies was 0.8 eV off; those tests had no larger supercell. All those tests but the oxygen vacancies' had VASP's energies for the supercells, and not our DFT code's. The cells weren't relaxed again in our DFT code, which would usually change the energies only slightly. A capture's relaxation and emission peak are more sensitive to that."}, "notes": ["Those differ slightly, which adds to the error of any difference between the runs, and can by itself fail a check.", "Charges from +2 to −2 were calculated, in a supercell of 72 atoms whose images lie 9.5 Å apart. There, at one mean-value k-point, away from Γ, VASP relaxed 45 defect structures with PBEsol, and then, with r²SCAN, the best at each charge that the defect held. A relaxation stops, often at its first step in the second functional, once it is predicted to gain under 4 meV more in the first or 8 meV in the second, and that gain is counted. One that runs out of steps may have up to 50 meV left. The size correction (after Kumagai and Oba) uses a static permittivity of 15 to 20 by axis.", "Where Ce has a partly filled d or f shell, its levels are less sure, since r²SCAN misplaces such a shell. Spin–orbit coupling is left out, though it is strong in the f shell of Ce.", "The remaining notes are on the crystal's structure and ground state.", "The gap in r²SCAN is typically 20 to 30% too narrow, by our tests."], "caution": "Some of these results are doubtful; see the notes after them.", "values": {"host_band_gap_eV": 5.69, "stable_charges": [0, -1], "further_charges_may_be_stable": true, "transition_levels": [{"charges": "0/-1", "above_valence_band_eV": 3.82, "below_conduction_band_eV": 1.86}], "formation_energy_with_fermi_level_at_valence_band_top_eV": {"0": 0.94, "-1": 4.76}, "formation_energy_with_fermi_level_in_mid_gap_eV": 0.94, "growth_for_these_energies": {"favours_the_defect": "most", "chemical_potentials_from_elements_at_0_K_eV": {"Ce": -8.95, "Hf": -9.21}, "in_equilibrium_with": ["solid CeO₂ from the Materials Project"]}, "unpaired_electrons": {"0": 0, "-1": 1}, "capture_of_a_carrier": {"charge_before": -1, "captures": "hole", "zero_phonon_line_eV": 3.82, "relaxation_energy_eV": null, "mean_phonon_energy_meV": null, "huang_rhys_factor": null, "classical_barrier_to_nonradiative_capture_eV": null, "emission_peak_if_radiative_eV": null, "emission_width_at_300_K_eV": null}}, "structure": {"cell": {"a": 5.115, "b": 5.181, "c": 5.296, "beta": 99.48}, "sites": [["Hf", "4e", 0.2238, 0.0419, 0.2918], ["O", "4e", 0.0519, 0.7424, 0.5216], ["O", "4e", 0.4302, 0.1667, 0.6556]], "relaxed_in": "r²SCAN", "starting_structure": "a measured one from the Crystallography Open Database"}, "ground_state": {"method": "r²SCAN", "program": "our DFT code", "energy_above_hull_meV_per_atom": 0, "magnetic_order": "none"}, "notes_on_the_results": {"notes": ["Aligned by the mean electrostatic potential, HSE06's valence-band top lies 0.69 eV below r²SCAN's, and its conduction-band bottom 0.45 eV above r²SCAN's, whose gap is 4.55 eV with the supercell's settings. These values leave out spin–orbit coupling, which hardly changes the ground state's gap. Unless it is said below, a deep level stays put while those edges move, so its depth changes by that edge's shift.", "The formation energies and levels are from single points in our DFT code with r²SCAN, at the same k-point, on the structures that VASP relaxed: the perfect cell's and the defect's at charges of +2, 0 and −1, and also as the trapped hole distorts it. The elements' energies are our DFT code's too, as the chemical potentials are. The structures, the spins, the orbitals that decide which states count, the changes in the larger supercell and the relaxation that follows a capture are VASP's. So are r²SCAN's own gap and band edges above, and the energy by which the perfect crystal traps a carrier, which therefore compares only roughly with the energies here. Any other structure's energy is VASP's, plus the two codes' difference at the nearest of those charges.", "With r²SCAN, VASP also relaxed the states that are stable or nearly so in a larger supercell, of 144 atoms whose images lie 12.4 Å apart, and corrected them likewise. That changed their energies by +0.11 eV at +2, 0.00 eV at +1 with the hole trapped, −0.03 eV at 0 and −0.06 eV at −1. The results include those changes, while the structures, the relaxation that follows a capture and any other state's energy are the first cell's. Counting from the valence-band top, the first cell alone gave (+2/+1) unsettled at 0.21 eV; (+1/0) at 0.50 eV; (0/−1) at 3.85 eV. Not all of that is settled.", "The charges' crossing (+2/0) lies 0.28 eV above the valence-band top.", "At a charge of 0, it has 7 O at 2.14 to 2.38 Å, where Hf had 7 O at 2.04 to 2.25 Å. At a charge of −1, with one unpaired electron and 94% of the atoms' spin on one Ce, it has 7 O at 2.22 to 2.43 Å, where Hf had 7 O at 2.04 to 2.25 Å. At a charge of +2, it has 7 O at 2.13 to 2.37 Å, where Hf had 7 O at 2.04 to 2.25 Å, and one O atom has moved 1.1 Å off its site. At a charge of +1 the defect has the localised hole. 62% of its orbital is on one O, with 7% on another O nearby. The first O's 3 bonds to Hf, of 2.03 to 2.15 Å, lengthen by between 0.08 and 0.11 Å.", "At a charge of −1 the defect can capture a hole from the valence-band top, which frees 3.82 eV. The energy that the atoms then give to phonons is too sensitive to the small forces that were left on the initial structure, so it isn't given, and nor is what follows from it. Any error in HSE06's gap passes into these energies. Transitions within Ce's own d or f shells weren't calculated. The hole is taken from its band's edge, though by this method it first traps itself in this crystal, by 0.40 eV, which would lower the zero-phonon line by as much.", "A hole traps itself beside it by 0.47 eV, and in the perfect crystal by 0.40 eV, both by VASP, so the defect hardly binds it, and the energy and levels at a charge of +1 aren't counted. Whether a charge more positive than 0 is stable isn't known, since that turns on an energy that this method can't give.", "These numbers aren't settled, and are only for information. With the Fermi level at the valence-band top, the formation energy came out at 0.37 eV at a charge of +2 and 0.47 eV at +1. A localised carrier's energy is from an orbital of the distorted cell without it, and moves with its band edge from r²SCAN to HSE06. Counted from the valence-band top, the runs put the level (+2/+1) at 0.10 eV and the level (+1/0) at 0.47 eV.", "O₂ is taken as no richer than at 1000 K and 1 bar, and all else is at 0 K. With the Fermi level less than 0.92 eV below the conduction-band bottom its energy is below zero, so it would form until it had pushed the Fermi level back.", "An electron that might trap itself beside it wasn't sought. This Ce has no valence electron left to give once the defect's charge is 0, so at +2 the further holes are on the host's atoms, some of which may have formed a new bond. Only the nearest neighbours are listed, so longer bonds may be left out. HSE06 often makes so wide a gap too narrow, by a few tenths of an eV or, in the widest, by over 2 eV, so levels may lie further from one edge or both than is given, and one just inside the true gap may be missed. The edges' error also passes into the formation energies of charged states, and of those with a shallow or localised carrier."]}, "run_times": {"this_property": ["Our DFT code, r²SCAN single point (12 atoms, 72 k-points): 15 s on 4 vCPUs (Intel Xeon).", "Our DFT code, HSE06 single point with band energies (12 atoms, 40 k-points, bands at 5 k-points): 63 s on 16 vCPUs (Intel Xeon).", "Our DFT code, r²SCAN single point with band energies (12 atoms, 126 k-points, bands at 4 k-points): 15 s on 4 vCPUs (Intel Xeon).", "Our DFT code, r²SCAN DFPT Γ-point phonons, permittivity and Born charges with their ground state (12 atoms, 72 k-points, further k-points of its own for the field's response): 29 s on 16 vCPUs (Intel Xeon).", "pydefect, finite-size charge corrections, 58 runs: 2 to 4 s each on 4 vCPUs (AMD EPYC), summing to 2.2 min.", "Our DFT code, r²SCAN single point, 5 runs (72 atoms, 1 k-point): from 42 s to 7.8 min (spin-polarised, charged cell) on 4 vCPUs (Intel Xeon), summing to 12 min.", "Our DFT code, r²SCAN single point with band energies (12 atoms, 126 k-points, bands at 16 k-points): 14 s on 4 vCPUs (Intel Xeon).", "Its runs, timed or not, include those on the perfect crystal, and any on an element, but not those behind its hull of competing phases."]}}